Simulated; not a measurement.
{"formula": "Ti4CN3", "space_group": "P2/c", "property": "vacancy", "of": {"defect": "Ti vacancy", "site": ["Ti", "4g", 0.2511, 0.3716, 0.4928], "charge": 0}, "method": {"name": "r²SCAN supercell, relaxed in a fixed cell", "program": "dft", "known_error": "In 25 pure metals the vacancy's energy was 0.3 eV from the measured one on average and up to 1.1 eV off; no alloy or metallic compound was checked, and of magnetic compounds only two oxides, whose O vacancies were 0.3 and 0.9 eV too high."}, "notes": ["It is in a supercell of 96 atoms that repeats every 10.0 Å.", "In the compound the chemical potential of Ti is at most its element's, and wherever it is lower, the vacancy costs less by as much.", "An element's sites are numbered in the order in which the structure lists them."], "structure": {"cell": {"a": 5.219, "b": 6.016, "c": 5.211, "beta": 109.49}, "sites": [["Ti", "4g", 0.244, 0.1228, 0.0018], ["Ti", "4g", 0.2511, 0.3716, 0.4928], ["C", "2e", 0, 0.1259, 0.25], ["N", "2e", 0, 0.623, 0.25], ["N", "2f", 0.5, 0.3764, 0.25], ["N", "2f", 0.5, 0.8731, 0.25]], "relaxed_in": "r²SCAN", "starting_structure": "a calculated one from the Alexandria database"}, "values": {"formation_energy_with_its_atom_put_in_its_element_eV": 4.11, "the_same_with_no_atom_moved_eV": 5.1, "element_as": "ω-Ti (space group P6/mmm, lower in r²SCAN than its usual form)", "change_of_net_moment_muB": 0.0}, "ground_state": {"method": "r²SCAN", "program": "dft", "energy_above_hull_meV_per_atom": 0, "magnetic_order": "none"}, "notes_on_the_results": {"notes": ["Of the sites that DFT relaxed, the cheapest is Ti2.", "Relaxing moves the nearest atoms: 5 N by 0.09 Å outwards on average; 1 C by 0.03 Å outwards.", "A learned potential (PET-OMat) gave DFT its first guesses, and found no other low minimum by pushing the atoms around this vacancy. Also relaxed: Ti1, 0.44 eV higher (its largest move is N's 0.10 Å). That comparison is only on the relaxation's coarser k-points."]}, "run_times": {"this_property": ["The learned potential PET-OMat, relaxations of a supercell with a vacancy (95 atoms, 2 defect positions): 39 s on 16 vCPUs (Intel Xeon).", "r²SCAN relaxation in a fixed cell, 3 runs (24 k-points): from 85 s (95 atoms, 4 steps) to 1.8 min (95 atoms, 5 steps) on 16 vCPUs (AMD EPYC), summing to 4.6 min.", "r²SCAN single point, 8 runs: from 45 s (16 atoms, 900 k-points) to 5.9 min (95 atoms, 150 k-points) on 16 vCPUs (AMD EPYC), summing to 18 min.", "r²SCAN single point (16 atoms, 144 k-points): 15 s on 4 vCPUs (AMD EPYC).", "Together these used 6.3 vCPU-hours.", "Its runs, timed or not, include those on the perfect crystal, but not any shared ones behind its element's energy."]}}